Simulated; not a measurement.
{"material": "amorphous SiO₂/largely crystalline HfO₂ with an oxide layer of 50% Li and 50% Nb", "family": "dipole layers between amorphous silica and largely crystalline hafnia", "design": {"dopant": "Li", "codopant": "Nb", "share": 50}, "added_cations_1e14_per_cm2": {"Li": 3.63, "Nb": 3.63}, "method": "Learned potentials made this structure. NEP89 quenched the two films, and PET-MAD relaxed them, and then, with every mass set to 25 u, melted the middle of the stack at 5000 K, held it at 3200 K for 4.5 ps, cooled it to 1400 K in 9 ps and then to 100 K, and relaxed it. r²SCAN at 500 eV (PAW, Γ point, dipole correction) then relaxed it for up to 12 steps, towards 0.12 eV/Å. Atoms tagged 0 stayed where the potentials put them, and those tagged 2 moved as one body. The undoped stacks' and crystalline oxides' values were calculated beforehand in the DFT code, with the same PAW files. A threshold shift is the vacuum step of a blank, which is the same stack with a layer of HfO₂, less this stack's.", "check_against_measurements": "This method missed its check: for six elements, differences between mean shifts were 0.32 V off, where 0.25 was allowed and predicting no change gives 0.44. That supports a large change's direction, and not its size. The other quantities are unchecked. No measured shift was compared for Li. No measured shift was compared for Nb.", "limits": "There is no silicon channel, gate metal or fixed charge, and the layer was put at the interface by hand. The potentials have no explicit long-range electrostatics. PET-MAD's energies favour large dipoles more than r²SCAN's do, so it probably exaggerates differences between layers. The slab's free faces can set its gap. The melt's height is fixed by an assumed volume for each oxide, which the added thickness mostly repeats.", "note": "This is one small glass. Its step scatters from glass to glass by 0.6 to 1.2 V, depending on the layer, so only the mean of many is a prediction. A state's shares are as the DFT code divides it among the atoms, and another division would give other shares.", "zero_of_the_shifts": "The blank only adds HfO₂ to HfO₂, which should shift nothing, yet its vacuum step lies 0.26 ± 0.05 V from that of the stack with no layer, for an unknown cause. So the zero of these shifts is unsure by about that much, and those from the blank were mostly more negative than the measured ones.", "threshold_shift_of_all_cells_V": {"mean": -0.575, "standard_error": 0.079, "cells": 125, "mean_from_the_stack_with_no_layer": -0.315}, "r2SCAN": {"vacuum_step_hafnia_less_silica_eV": -1.992, "slab_gap_eV": 3.393, "highest_filled_state_shares": {"Si": 0.04, "O": 0.95, "Hf": 0.0, "Li": 0.0, "Nb": 0.0}, "lowest_empty_state_shares": {"Si": 0.01, "O": 0.29, "Hf": 0.03, "Li": 0.0, "Nb": 0.67}, "threshold_shift_V": 0.484, "largest_force_left_eV_per_angstrom": 0.118, "dopants": {"Li": {"effective_coordination_number": 3.41, "oxygen_bond_angstrom": 1.954, "share_of_its_oxygens_on_Si": 0.23, "share_of_its_oxygens_on_Hf": 0.54}, "Nb": {"effective_coordination_number": 4.12, "oxygen_bond_angstrom": 1.878, "share_of_its_oxygens_on_Si": 0.44, "share_of_its_oxygens_on_Hf": 0.25}}, "Si_O_Si_bridges": 43, "oxygens_on_one_Si": 11, "O_O_bonds": 0}, "structure_from_the_learned_potentials": {"cell_angstrom": [10.5, 10.5, 29.0], "elements": "Si O O O O O O Si O Si O O Si O Si Si O O O O O O O Si O Si Si Si O Si O O Si O Si O O O Si Si O O O O O O Si Si O O O O O O Si Si O O O O O Si Si O O O O Si O Si O Si O Hf Hf O Hf Hf Hf O O Hf Hf O O Hf Hf O Hf O O O O O O O Hf O Hf Hf O O O Hf O O O O O O Hf O O Hf O O O Hf O O O Hf O O O Hf O Hf O O O O O O O Hf Hf O Hf Hf O O O O O Li Nb Nb Li O O O O O O O O O Li O Nb O Nb Li", "tags": "00010101010100010110011010101001110000010110100111100011001011001011111012222121222122121121212221111221221122111111122222211221112121211221211111111111111111111111", "positions_angstrom": [[4.192, 7.309, 6.463], [10.113, 2.678, 7.139], [5.676, 0.878, 5.341], [5.496, 3.764, 14.164], [7.445, 2.252, 6.846], [4.326, 5.191, 12.388], [2.158, 2.069, 6.617], [7.613, 6.996, 13.323], [2.629, 6.923, 6.235], [10.392, 2.47, 11.678], [1.363, 6.406, 8.563], [2.21, 5.545, 10.881], [7.486, 5.762, 8.797], [6.693, 7.176, 8.684], [5.198, 10.013, 6.16], [8.755, 0.251, 10.106], [8.448, 8.192, 6.596], [7.78, 5.235, 10.288], [9.225, 0.097, 14.387], [10.499, 6.681, 6.196], [5.989, 3.708, 5.473], [3.628, 3.376, 10.482], [1.609, 8.087, 10.565], [3.377, 1.341, 7.413], [2.184, 10.106, 11.959], [1.363, 6.176, 6.936], [6.255, 9.302, 11.506], [5.959, 2.256, 6.223], [3.63, 1.847, 13.862], [1.162, 3.162, 7.299], [6.44, 9.789, 7.181], [9.887, 3.945, 11.286], [1.214, 6.586, 10.139], [10.242, 9.964, 10.481], [8.837, 1.728, 7.444], [5.156, 6.067, 6.103], [8.263, 9.516, 8.999], [6.666, 4.734, 7.843], [5.213, 7.354, 9.301], [9.121, 5.347, 11.21], [4.788, 8.552, 5.557], [5.143, 10.084, 12.422], [4.675, 5.94, 9.958], [4.737, 2.256, 7.323], [5.772, 1.191, 15.08], [1.644, 3.34, 8.855], [6.424, 5.077, 6.249], [4.791, 2.489, 14.852], [7.088, 8.163, 12.336], [5.901, 1.548, 17.757], [9.214, 1.416, 11.451], [8.926, 6.031, 8.114], [8.643, 1.626, 9.051], [3.774, 10.405, 6.829], [6.762, 1.043, 16.384], [5.016, 5.29, 13.846], [4.245, 7.67, 8.06], [7.83, 5.786, 5.748], [5.354, 8.56, 10.372], [1.404, 4.589, 6.612], [0.223, 8.688, 12.795], [0.879, 9.273, 11.384], [8.938, 6.659, 6.603], [8.978, 0.225, 6.831], [7.401, 10.407, 11.136], [2.813, 1.052, 8.91], [10.189, 6.394, 10.624], [2.43, 2.397, 9.875], [1.343, 2.067, 11.034], [3.73, 4.987, 10.901], [8.6, 5.908, 12.634], [8.029, 9.513, 7.389], [3.592, 9.136, 14.586], [9.484, 1.442, 23.232], [4.236, 9.275, 22.131], [0.737, 7.836, 23.656], [5.985, 1.44, 23.233], [0.742, 2.902, 18.323], [9.484, 6.691, 23.231], [4.136, 9.492, 20.032], [2.486, 8.159, 21.839], [7.734, 9.278, 22.135], [2.485, 6.688, 23.228], [4.281, 1.519, 19.748], [0.731, 5.396, 23.598], [0.735, 4.025, 22.13], [9.441, 5.761, 19.464], [7.73, 5.398, 23.605], [2.476, 0.348, 19.53], [0.766, 9.502, 19.934], [7.736, 2.59, 23.658], [9.507, 9.601, 18.131], [5.985, 2.911, 21.843], [0.547, 2.448, 16.184], [7.736, 7.84, 23.659], [4.234, 7.837, 23.657], [7.733, 4.028, 22.133], [2.386, 4.32, 17.778], [7.648, 8.458, 18.177], [5.951, 0.384, 19.573], [7.699, 9.548, 19.941], [2.485, 2.908, 21.838], [4.233, 2.587, 23.657], [4.249, 8.171, 18.407], [7.73, 0.149, 23.607], [9.473, 0.189, 21.648], [7.645, 1.595, 19.689], [6.023, 4.16, 18.124], [0.737, 2.587, 23.656], [2.48, 0.184, 21.646], [2.506, 5.618, 19.479], [7.741, 6.888, 19.685], [4.103, 4.249, 19.878], [4.253, 2.918, 18.24], [2.467, 1.79, 18.063], [4.224, 6.782, 19.845], [0.192, 2.548, 13.29], [0.735, 9.275, 22.131], [9.483, 8.163, 21.843], [5.98, 0.188, 21.647], [0.731, 0.146, 23.6], [4.235, 4.026, 22.13], [2.481, 5.434, 21.646], [9.538, 1.835, 18.118], [9.343, 7.139, 17.766], [5.985, 6.688, 23.232], [5.979, 5.437, 21.645], [6.049, 5.687, 19.483], [0.529, 8.826, 16.015], [0.797, 6.807, 19.422], [4.235, 0.146, 23.603], [7.777, 2.318, 16.312], [5.986, 8.161, 21.844], [0.758, 1.53, 19.859], [9.472, 5.438, 21.646], [7.812, 3.065, 18.253], [9.473, 0.46, 19.599], [9.484, 2.912, 21.843], [2.485, 1.439, 23.23], [0.592, 8.381, 18.11], [4.234, 5.395, 23.602], [9.454, 4.398, 17.931], [7.803, 4.362, 19.973], [0.79, 4.286, 19.918], [8.523, 7.677, 14.516], [9.35, 1.151, 16.225], [1.462, 2.289, 14.629], [3.458, 10.366, 13.352], [8.169, 0.753, 12.844], [2.505, 9.404, 17.958], [2.89, 6.77, 17.617], [4.159, 2.974, 16.231], [4.015, 5.95, 14.956], [2.272, 4.002, 14.747], [5.777, 9.472, 18.167], [0.933, 6.098, 15.783], [6.339, 6.215, 13.902], [5.977, 7.057, 17.919], [2.279, 9.684, 15.935], [1.745, 0.42, 14.548], [2.528, 5.41, 16.055], [7.539, 10.164, 16.595], [9.955, 8.982, 14.492], [9.694, 5.787, 16.471]]}, "structure_after_r2SCAN": {"cell_angstrom": [10.5, 10.5, 29.0], "elements": "Si O O O O O O Si O Si O O Si O Si Si O O O O O O O Si O Si Si Si O Si O O Si O Si O O O Si Si O O O O O O Si Si O O O O O O Si Si O O O O O Si Si O O O O Si O Si O Si O Hf Hf O Hf Hf Hf O O Hf Hf O O Hf Hf O Hf O O O O O O O Hf O Hf Hf O O O Hf O O O O O O Hf O O Hf O O O Hf O O O Hf O O O Hf O Hf O O O O O O O Hf Hf O Hf Hf O O O O O Li Nb Nb Li O O O O O O O O O Li O Nb O Nb Li", "tags": "00010101010100010110011010101001110000010110100111100011001011001011111012222121222122121121212221111221221122111111122222211221112121211221211111111111111111111111", "positions_angstrom": [[4.192, 7.309, 6.463], [10.113, 2.678, 7.139], [5.676, 0.878, 5.341], [5.42, 3.617, 14.13], [7.445, 2.252, 6.846], [4.303, 5.142, 12.386], [2.158, 2.069, 6.617], [7.518, 6.89, 13.298], [2.629, 6.923, 6.235], [10.362, 2.417, 11.637], [1.363, 6.406, 8.563], [2.199, 5.521, 10.883], [7.486, 5.762, 8.797], [6.693, 7.176, 8.684], [5.198, 10.013, 6.16], [8.743, 0.237, 10.097], [8.448, 8.192, 6.596], [7.769, 5.197, 10.273], [9.15, 0.025, 14.354], [10.499, 6.681, 6.196], [5.989, 3.708, 5.473], [3.625, 3.364, 10.472], [1.578, 8.051, 10.545], [3.377, 1.341, 7.413], [2.155, 10.048, 11.93], [1.363, 6.176, 6.936], [6.236, 9.242, 11.498], [5.959, 2.256, 6.223], [3.498, 1.733, 13.735], [1.162, 3.162, 7.299], [6.44, 9.789, 7.181], [9.864, 3.901, 11.3], [1.194, 6.546, 10.137], [10.246, 9.968, 10.447], [8.837, 1.728, 7.444], [5.156, 6.067, 6.103], [8.263, 9.516, 8.999], [6.666, 4.734, 7.843], [5.213, 7.354, 9.301], [9.097, 5.301, 11.208], [4.788, 8.552, 5.557], [5.127, 10.004, 12.426], [4.674, 5.945, 9.972], [4.737, 2.256, 7.323], [5.58, 0.988, 14.948], [1.644, 3.34, 8.855], [6.424, 5.077, 6.249], [4.658, 2.335, 14.741], [6.989, 8.017, 12.275], [5.682, 1.214, 17.61], [9.168, 1.382, 11.409], [8.926, 6.031, 8.114], [8.643, 1.626, 9.051], [3.774, 10.405, 6.829], [6.574, 0.759, 16.245], [4.958, 5.164, 13.855], [4.245, 7.67, 8.06], [7.83, 5.786, 5.748], [5.324, 8.587, 10.33], [1.404, 4.589, 6.612], [0.142, 8.639, 12.733], [0.844, 9.233, 11.349], [8.938, 6.659, 6.603], [8.978, 0.225, 6.831], [7.407, 10.323, 11.157], [2.813, 1.052, 8.91], [10.173, 6.345, 10.639], [2.426, 2.39, 9.869], [1.322, 2.044, 11.012], [3.722, 4.972, 10.889], [8.538, 5.82, 12.634], [8.029, 9.513, 7.389], [3.53, 8.945, 14.504], [9.303, 1.121, 23.092], [4.055, 8.954, 21.991], [0.556, 7.515, 23.515], [5.804, 1.119, 23.092], [0.575, 2.598, 18.214], [9.303, 6.37, 23.091], [3.968, 9.18, 19.899], [2.305, 7.838, 21.698], [7.553, 8.957, 21.994], [2.304, 6.367, 23.088], [4.108, 1.204, 19.627], [0.551, 5.074, 23.457], [0.554, 3.704, 21.989], [9.275, 5.45, 19.328], [7.549, 5.077, 23.464], [2.304, 0.037, 19.391], [0.58, 9.184, 19.788], [7.555, 2.269, 23.518], [9.317, 9.26, 17.991], [5.804, 2.59, 21.703], [0.427, 2.282, 16.087], [7.555, 7.518, 23.518], [4.053, 7.515, 23.517], [7.552, 3.707, 21.992], [2.207, 4.034, 17.669], [7.475, 8.129, 18.036], [5.774, 0.064, 19.43], [7.526, 9.232, 19.802], [2.304, 2.587, 21.697], [4.052, 2.266, 23.516], [4.082, 7.852, 18.294], [7.549, -0.172, 23.467], [9.292, -0.132, 21.507], [7.464, 1.278, 19.541], [5.854, 3.829, 18.018], [0.556, 2.266, 23.516], [2.3, -0.137, 21.506], [2.33, 5.318, 19.361], [7.569, 6.576, 19.546], [3.925, 3.934, 19.75], [4.076, 2.609, 18.126], [2.3, 1.484, 17.936], [4.058, 6.471, 19.738], [0.098, 2.38, 13.256], [0.554, 8.954, 21.99], [9.303, 7.842, 21.703], [5.799, -0.133, 21.506], [0.551, -0.175, 23.459], [4.054, 3.705, 21.99], [2.301, 5.113, 21.505], [9.375, 1.515, 17.973], [9.183, 6.804, 17.628], [5.804, 6.367, 23.091], [5.798, 5.116, 21.505], [5.872, 5.37, 19.35], [0.418, 8.618, 15.918], [0.62, 6.494, 19.305], [4.054, -0.176, 23.462], [7.573, 2.053, 16.194], [5.805, 7.84, 21.703], [0.58, 1.206, 19.725], [9.292, 5.117, 21.506], [7.654, 2.758, 18.137], [9.297, 0.13, 19.446], [9.304, 2.591, 21.703], [2.304, 1.118, 23.089], [0.421, 8.059, 17.971], [4.054, 5.073, 23.461], [9.29, 4.08, 17.809], [7.637, 4.05, 19.841], [0.607, 3.977, 19.799], [8.413, 7.618, 14.468], [9.224, 1.1, 16.039], [1.385, 2.096, 14.555], [3.43, 10.223, 13.319], [8.149, 0.731, 12.817], [2.345, 9.101, 17.84], [2.701, 6.483, 17.542], [3.965, 2.767, 16.116], [3.932, 5.753, 14.976], [2.139, 3.847, 14.585], [5.619, 9.134, 18.047], [0.793, 5.88, 15.708], [6.282, 6.09, 13.936], [5.794, 6.714, 17.79], [2.18, 9.406, 15.838], [1.689, 0.238, 14.529], [2.376, 5.151, 15.96], [7.321, 9.868, 16.439], [9.853, 8.892, 14.418], [9.54, 5.458, 16.325]]}, "run_times": ["melt and quench of 2 cells with the learned potential PET-MAD, 64 runs (164 atoms): 2,127 to 5,883 s each on 4 vCPUs (AMD EPYC, Intel Xeon).", "r²SCAN relaxation, 125 runs (164 atoms): 100 to 627 s each on 16 vCPUs (AMD EPYC, Intel Xeon).", "HSE06 single point, 4 runs (164 atoms): 667 to 823 s each on 16 vCPUs (AMD EPYC, Intel Xeon)."]}